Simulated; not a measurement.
{"formula": "LiAc2NpS5", "space_group": "Cmc2_1", "property": "orbital make-up of the electronic states", "method": {"name": "r²SCAN, with Löwdin's projections of the states", "program": "our DFT code", "known_error": "In our tests on 61 crystals, our DFT code and VASP agreed within 0.05 eV on a centre and 1 point on a share nine times in ten, but another choice of orbitals often changes a share by 10 to 60% of itself, and typically moves a centre by 0.1 eV, or by 0.3 for an early metal's d and 0.7 for a metal's p."}, "notes": ["Our DFT code projects the states on free atoms' orbitals, made orthogonal by Löwdin's method, and our own script averages over energy, so counts and shares are approximate.", "A shell's centre is the mean energy of the middle 80% of its filled states, over all its element's atoms, and its marks are the means around their 10% and 90% points. Its count includes its share of the bonds, so a formally empty shell has one too.", "In reality the 5f states of Np are much changed by spin–orbit coupling and by correlation, which are left out, so their figures are only a rough guide.", "The shares of the highest filled and the lowest empty state are means over any states that are degenerate with them. Those within 0.3 eV can differ, since a flatter band nearby can outweigh that state.", "The rest of the states lies in shells that aren't named, such as most elements' outer s, or in no orbital, as between the atoms. Most metals' empty p shells aren't projected on, so their neighbours' counts and shares take in part of that weight.", "The d shells of Ac and Np are wide enough to take in part of the neighbours' states, so their weight in the filled states can be too high.", "The f shell of Ac is empty in the free atom, so its count is mixed in from other states, and its weight in the filled states depends much on the projection.", "r²SCAN puts the empty f levels of Ac too low, so their share of the lowest empty states can be too high.", "The remaining notes are on the crystal's structure and ground state.", "A partly filled 5f shell has several states in r²SCAN, and a calculation can end in one that is up to 0.1 eV per atom above the lowest, with another gap and another ranking of the magnetic orders.", "The ground state's moments on neptunium are the spins alone, without the orbital moments that spin–orbit coupling brings. The real moments on neptunium, and their order, may be quite different, or they may vanish.", "r²SCAN puts the filled 5f levels of neptunium too high and the empty ones too low, so the real gap may be much wider than r²SCAN's.", "The ground state's band edges weren't searched for again with spin–orbit coupling, so its gap with that may be too wide. The ground state's two gaps alone don't show whether spin–orbit coupling has inverted the bands.", "r²SCAN can choose the wrong magnetic order, or give one to a crystal that really has none."], "values": {"filled_shells": {"Ac 6d": {"electrons_per_atom": 1.7, "centre_eV": null, "lower_mark_eV": null, "upper_mark_eV": -2.3}, "Ac 5f": {"electrons_per_atom": 0.4, "centre_eV": -2.94, "lower_mark_eV": -4.3, "upper_mark_eV": -1.8}, "Np 6d": {"electrons_per_atom": 1.9, "centre_eV": null, "lower_mark_eV": null, "upper_mark_eV": -2.3}, "Np 5f": {"electrons_per_atom": 4.2, "centre_eV": -0.38, "lower_mark_eV": -2.0, "upper_mark_eV": -0.1}, "S 3p": {"electrons_per_atom": 4.7, "centre_eV": -3.05, "lower_mark_eV": -4.4, "upper_mark_eV": -1.8}}, "shares_within_0.3_eV_of_the_valence_band_top_percent": {"Np 5f": 87, "S 3p": 8, "Ac 6d": 2, "Np 6d": 1, "Ac 5f": 1, "the rest": 1}, "shares_within_0.3_eV_of_the_conduction_band_bottom_percent": {"Ac 6d": 42, "Np 6d": 32, "S 3p": 10, "Ac 5f": 7, "Np 5f": 5, "the rest": 5}, "shares_of_the_highest_filled_state_percent": {"Np 5f": 76, "S 3p": 19, "Ac 6d": 2, "Ac 5f": 1, "Np 6d": 1, "the rest": 2}, "shares_of_the_lowest_empty_state_percent": {"Ac 6d": 46, "Np 6d": 31, "S 3p": 10, "Ac 5f": 6, "Np 5f": 3, "the rest": 5}}, "structure": {"cell": {"a": 4.18, "b": 17.143, "c": 12.34}, "sites": [["Li", "4a", 0, 0.0138, 0], ["Ac", "4a", 0, 0.3771, 0.1799], ["Ac", "4a", 0, 0.3889, 0.7959], ["Np", "4a", 0, 0.304, 0.4793], ["S", "4a", 0, -0.002, 0.6959], ["S", "4a", 0, 0.1381, 0.4804], ["S", "4a", 0, 0.1954, 0.1333], ["S", "4a", 0, 0.2087, 0.8244], ["S", "4a", 0, 0.4556, 0.4189]], "relaxed_in": "r²SCAN", "starting_structure": "a calculated one from the Alexandria database"}, "ground_state": {"method": "r²SCAN", "program": "our DFT code", "energy_above_hull_meV_per_atom": 26, "magnetic_order": "antiferromagnetic", "kind_of_order_is_decided_in_this_method": false}, "notes_on_the_results": {"notes": ["Part of Ac 6d lies far down, among the s bands, which pull its lower mark down to −12.8 eV, and can pull its centre too, which comes out at −4.85 eV, so neither is given as a value.", "Part of Np 6d lies far down, among the s bands, which pull its lower mark down to −12.9 eV, and can pull its centre too, which comes out at −4.87 eV, so neither is given as a value.", "Energies are from the valence-band top, and states are counted down to −12 eV, or −17 for Ac 6d, Np 6d and S 3p. A shell may have gaps between its marks, so its centre is a mean and needn't be a level. Weight in a distant band can pull a mark far out, and the centre too."]}, "run_times": {"this_property": ["Our DFT code, r²SCAN single point with density of states (36 atoms, 48 k-points, 245-point k-mesh for the density of states, spin-polarised): 18 min on 16 vCPUs (Intel Xeon)."]}}